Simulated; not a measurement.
{"series": "A free film of a compound in the phase antipolar orthorhombic (Pbca) with (210) faces, 12 layers of cations thick, at its crystal's own lattice, bare", "what_changes": "the compound", "about": "These values are gathered from the members' own records, and the series may have further members that aren't given here. A pair of members is compared in the methods that have both. The methods disagree on it if two put it in opposite orders, each by more than any stated margin, and it's otherwise too close to tell if one is within that margin. Signs are counted likewise. A percentage is null where the mean size is within the margin. Agreement between methods doesn't show that they're right.", "quantities": [{"quantity": "the mean surface energy of its two faces, in J/m²", "methods_and_checks": ["Single points, in VASP unless another code is named, on r²SCAN+rVV10 structures that the learned potential PET-MAD searched, at 0 K with static nuclei. One-shot HSE06 is HSE06's energy and levels on r²SCAN+rVV10's orbitals, without self-consistency. r²SCAN+rVV10's bare surface energies, as means over Wulff shapes, against 17 measured on oxides, nearly all by calorimetry on powders: 28% off on average (our mark is 25%), and 7 are too large in size; the changes between them are 79% off (mark 50%), and 37 of 49 go the right way. This missed our marks. The measurements disagree too: monoclinic ZrO2 has 3.45 J/m² by its heat of solution (Radha et al., 2009), and 1.93 by that of adsorbing water (Drazin and Castro, 2015). r²SCAN+rVV10's shifts of the outer atoms, against 18 from diffraction on TiO2, Al2O3, MgO and ZnO: 64% off on average (our mark is 40%), and 12 are too large in size; 16 of 18 have the right sign. This missed our marks. A search with twice the effort, from another seed, found a lower form, by over 0.02 J/m², in 0 of 40 bare films that keep their phase. The largest gain was 0.00 J/m², or 0% of their mean surface energy. The records give the forms so found, but a film with no such start may have missed as much."], "members": [{"member": "HfO2", "r²SCAN+rVV10": 2.064, "r²SCAN": 1.805, "PBEsol": 1.664, "LDA": 1.86, "one-shot HSE06": 1.65}, {"member": "ZrO2", "r²SCAN+rVV10": 1.874, "r²SCAN": 1.635, "PBEsol": 1.505, "LDA": 1.703, "one-shot HSE06": 1.506, "PBEsol in Quantum ESPRESSO": 1.521}, {"member": "Hf0.5Zr0.5O2", "r²SCAN+rVV10": 1.967, "r²SCAN": 1.719, "PBEsol": 1.584, "LDA": 1.781, "one-shot HSE06": 1.577}], "agreement": {"margin": 0.02, "all methods": {"on_each_member's_sign": {"agree": 3, "disagree": 0}, "on_each_pair's_order": {"agree": 3, "disagree": 0}}, "r²SCAN against r²SCAN+rVV10": {"on_each_member's_sign": {"agree": 3, "disagree": 0}, "on_each_pair's_order": {"agree": 3, "disagree": 0}, "mean_difference": -0.249, "mean_absolute_difference_as_percent_of_the_mean_size": 12.6, "mean_absolute_difference_in_changes_between_members_as_percent_of_their_mean_size": 10.5}, "PBEsol against r²SCAN+rVV10": {"on_each_member's_sign": {"agree": 3, "disagree": 0}, "on_each_pair's_order": {"agree": 3, "disagree": 0}, "mean_difference": -0.384, "mean_absolute_difference_as_percent_of_the_mean_size": 19.5, "mean_absolute_difference_in_changes_between_members_as_percent_of_their_mean_size": 16.3}, "LDA against r²SCAN+rVV10": {"on_each_member's_sign": {"agree": 3, "disagree": 0}, "on_each_pair's_order": {"agree": 3, "disagree": 0}, "mean_difference": -0.187, "mean_absolute_difference_as_percent_of_the_mean_size": 9.5, "mean_absolute_difference_in_changes_between_members_as_percent_of_their_mean_size": 17.4}, "one-shot HSE06 against r²SCAN+rVV10": {"on_each_member's_sign": {"agree": 3, "disagree": 0}, "on_each_pair's_order": {"agree": 3, "disagree": 0}, "mean_difference": -0.391, "mean_absolute_difference_as_percent_of_the_mean_size": 19.8, "mean_absolute_difference_in_changes_between_members_as_percent_of_their_mean_size": 24.2}}}, {"quantity": "the film's energy over the compound's usual crystal, in meV per cation", "methods_and_checks": ["Single points, in VASP unless another code is named, on r²SCAN+rVV10 structures that the learned potential PET-MAD searched, at 0 K with static nuclei. One-shot HSE06 is HSE06's energy and levels on r²SCAN+rVV10's orbitals, without self-consistency. r²SCAN+rVV10's bare surface energies, as means over Wulff shapes, against 17 measured on oxides, nearly all by calorimetry on powders: 28% off on average (our mark is 25%), and 7 are too large in size; the changes between them are 79% off (mark 50%), and 37 of 49 go the right way. This missed our marks. The measurements disagree too: monoclinic ZrO2 has 3.45 J/m² by its heat of solution (Radha et al., 2009), and 1.93 by that of adsorbing water (Drazin and Castro, 2015). r²SCAN+rVV10's shifts of the outer atoms, against 18 from diffraction on TiO2, Al2O3, MgO and ZnO: 64% off on average (our mark is 40%), and 12 are too large in size; 16 of 18 have the right sign. This missed our marks. A search with twice the effort, from another seed, found a lower form, by over 0.02 J/m², in 0 of 40 bare films that keep their phase. The largest gain was 0.00 J/m², or 0% of their mean surface energy. The records give the forms so found, but a film with no such start may have missed as much."], "members": [{"member": "HfO2", "r²SCAN+rVV10": 414.5, "r²SCAN": 385.8, "PBEsol": 357.2, "LDA": 380.9, "one-shot HSE06": 369.1}, {"member": "ZrO2", "r²SCAN+rVV10": 382.0, "r²SCAN": 354.8, "PBEsol": 330.9, "LDA": 354.4, "one-shot HSE06": 344.5}, {"member": "Hf0.5Zr0.5O2", "r²SCAN+rVV10": 397.5, "r²SCAN": 369.4, "PBEsol": 343.5, "LDA": 367.2, "one-shot HSE06": 356.2}], "agreement": {"margin": 3.0, "all methods": {"on_each_member's_sign": {"agree": 3, "disagree": 0}, "on_each_pair's_order": {"agree": 3, "disagree": 0}}, "r²SCAN against r²SCAN+rVV10": {"on_each_member's_sign": {"agree": 3, "disagree": 0}, "on_each_pair's_order": {"agree": 3, "disagree": 0}, "mean_difference": -28.0, "mean_absolute_difference_as_percent_of_the_mean_size": 7.0, "mean_absolute_difference_in_changes_between_members_as_percent_of_their_mean_size": 4.6}, "PBEsol against r²SCAN+rVV10": {"on_each_member's_sign": {"agree": 3, "disagree": 0}, "on_each_pair's_order": {"agree": 3, "disagree": 0}, "mean_difference": -54.1, "mean_absolute_difference_as_percent_of_the_mean_size": 13.6, "mean_absolute_difference_in_changes_between_members_as_percent_of_their_mean_size": 19.1}, "LDA against r²SCAN+rVV10": {"on_each_member's_sign": {"agree": 3, "disagree": 0}, "on_each_pair's_order": {"agree": 3, "disagree": 0}, "mean_difference": -30.5, "mean_absolute_difference_as_percent_of_the_mean_size": 7.7, "mean_absolute_difference_in_changes_between_members_as_percent_of_their_mean_size": 18.5}, "one-shot HSE06 against r²SCAN+rVV10": {"on_each_member's_sign": {"agree": 3, "disagree": 0}, "on_each_pair's_order": {"agree": 3, "disagree": 0}, "mean_difference": -41.4, "mean_absolute_difference_as_percent_of_the_mean_size": 10.4, "mean_absolute_difference_in_changes_between_members_as_percent_of_their_mean_size": 24.3}}}, {"quantity": "the film's gap, in eV", "methods_and_checks": ["Single points, in VASP unless another code is named, on r²SCAN+rVV10 structures that the learned potential PET-MAD searched, at 0 K with static nuclei. One-shot HSE06 is HSE06's energy and levels on r²SCAN+rVV10's orbitals, without self-consistency. The crystals' ionisation energies in HSE06, one-shot or self-consistent, against 9 from photoemission on oxides and GaN: 7% off on average (our mark is 10%), and 3 are too large in size; the changes between them are 71% off (mark 50%), and 24 of 27 go the right way. This missed our marks. A search with twice the effort, from another seed, found a lower form, by over 0.02 J/m², in 0 of 40 bare films that keep their phase. The largest gain was 0.00 J/m², or 0% of their mean surface energy. The records give the forms so found, but a film with no such start may have missed as much. One-shot gaps are wider than self-consistent ones by 10% in TiO2, 32% in CeO2, and within 5% of them in our other compounds that had both."], "members": [{"member": "HfO2", "r²SCAN+rVV10": 4.27, "one-shot HSE06": 5.25}, {"member": "ZrO2", "r²SCAN+rVV10": 3.97, "one-shot HSE06": 5.18}, {"member": "Hf0.5Zr0.5O2", "r²SCAN+rVV10": 3.89, "one-shot HSE06": 5.11}], "agreement": {"margin": 0.05, "one-shot HSE06 against r²SCAN+rVV10": {"on_each_member's_sign": {"agree": 3, "disagree": 0}, "on_each_pair's_order": {"agree": 3, "disagree": 0}, "mean_difference": 1.14, "mean_absolute_difference_as_percent_of_the_mean_size": 28.1, "mean_absolute_difference_in_changes_between_members_as_percent_of_their_mean_size": 63.2}}}, {"quantity": "the crystal's ionisation energy through the film's faces, as their mean, in eV", "methods_and_checks": ["Single points, in VASP unless another code is named, on r²SCAN+rVV10 structures that the learned potential PET-MAD searched, at 0 K with static nuclei. One-shot HSE06 is HSE06's energy and levels on r²SCAN+rVV10's orbitals, without self-consistency. The crystals' ionisation energies in HSE06, one-shot or self-consistent, against 9 from photoemission on oxides and GaN: 7% off on average (our mark is 10%), and 3 are too large in size; the changes between them are 71% off (mark 50%), and 24 of 27 go the right way. This missed our marks. A search with twice the effort, from another seed, found a lower form, by over 0.02 J/m², in 0 of 40 bare films that keep their phase. The largest gain was 0.00 J/m², or 0% of their mean surface energy. The records give the forms so found, but a film with no such start may have missed as much. One-shot gaps are wider than self-consistent ones by 10% in TiO2, 32% in CeO2, and within 5% of them in our other compounds that had both."], "members": [{"member": "HfO2", "r²SCAN+rVV10": 6.4, "one-shot HSE06": 7.16}, {"member": "ZrO2", "r²SCAN+rVV10": 6.26, "one-shot HSE06": 7.01}, {"member": "Hf0.5Zr0.5O2", "r²SCAN+rVV10": 6.33, "one-shot HSE06": 7.08}], "agreement": {"margin": 0.05, "one-shot HSE06 against r²SCAN+rVV10": {"on_each_member's_sign": {"agree": 3, "disagree": 0}, "on_each_pair's_order": {"agree": 3, "disagree": 0}, "mean_difference": 0.753, "mean_absolute_difference_as_percent_of_the_mean_size": 11.9, "mean_absolute_difference_in_changes_between_members_as_percent_of_their_mean_size": 7.1}}}, {"quantity": "the mean surface stress, in N/m", "methods_and_checks": ["Single points, in VASP unless another code is named, on r²SCAN+rVV10 structures that the learned potential PET-MAD searched, at 0 K with static nuclei. One-shot HSE06 is HSE06's energy and levels on r²SCAN+rVV10's orbitals, without self-consistency. It hasn't been checked against measurements. A search with twice the effort, from another seed, found a lower form, by over 0.02 J/m², in 0 of 40 bare films that keep their phase. The largest gain was 0.00 J/m², or 0% of their mean surface energy. The records give the forms so found, but a film with no such start may have missed as much."], "members": [{"member": "HfO2", "r²SCAN+rVV10": -1.02}, {"member": "ZrO2", "r²SCAN+rVV10": -1.0}, {"member": "Hf0.5Zr0.5O2", "r²SCAN+rVV10": -0.99}]}]}